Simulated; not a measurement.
{"formula": "Ag6RhF12", "space_group": "R-3", "property": "relaxed structure and formation energy", "method": {"name": "r²SCAN", "program": "dft", "known_error": "On oxides and halides in our tests, it missed measured formation enthalpies by 0.07 eV per atom and volumes by 1% on average. Its competing phases and elements may have used any of our builds. Put on one zero, their energies agreed within 0.13 meV per atom in nine of ten, but about one magnetic run in fifty ended in another state."}, "notes": ["A learned potential took the relaxation's first steps, and DFT finished it. No distortion of lower symmetry was looked for, except any that an order of spins or orbitals brings, so the crystal may be unstable against one.", "The hull is built from a list of measured and predicted phases of these elements, in the same method. Most of those were relaxed by a learned potential and then loosely by DFT, which in a few left the potential's cell as it was.", "In our tests the cohesive energies of 22 transition metals missed by 0.4 eV per atom on average, and a compound carries its elements' errors in proportion.", "The states at the Fermi level are averaged over about 0.1 eV.", "A label such as F1 counts that element's sites, in the structure's order.", "The formation energy is relative to fcc Ag, fcc Rh and F₂ molecules.", "Our list of phases has no other structure of this formula, so none was compared.", "Without a U, r²SCAN can turn an insulating oxide or halide with moments into a metal.", "r²SCAN can give a metal moments that are too large, or that the real one lacks, and can choose the wrong order."], "caution": "Some of these results are doubtful; see the notes after them.", "structure": {"cell": {"a": 9.972, "c": 9.629}, "sites": [["Ag", "18f", 0.0417, 0.253, 0.6531], ["Rh", "3a", 0, 0, 0], ["F", "18f", 0.0196, 0.2263, 0.3952], ["F", "18f", 0.048, 0.1842, 0.8917]], "relaxed_in": "r²SCAN", "before_relaxation": {"source": "a calculated one from the Alexandria database", "space_group": "R-3", "cell": {"a": 10.175, "c": 9.906}, "sites": [["Ag", "18f", 0.0401, 0.2514, 0.6532], ["Rh", "3a", 0, 0, 0], ["F", "18f", 0.0185, 0.2254, 0.3933], ["F", "18f", 0.0435, 0.1809, 0.8929]]}}, "values": {"formation_energy_eV_per_atom": -1.413, "energy_above_hull_meV_per_atom": 0, "cohesive_energy_eV_per_atom": 3.16, "band_gap_eV": 0.0, "states_at_fermi_level_per_eV_per_atom": 0.3, "unenhanced_sommerfeld_coefficient_mJ_per_K2_per_mol_of_atoms": 0.72, "density_g_per_cm3": 5.88, "volume_Å3_per_atom": 14.55, "magnetic_order": "ferromagnetic", "kind_of_order_is_decided_in_this_method": false, "net_moment_μB_per_formula_unit": 3.0, "dimensions_of_bonding": 3, "is_polar": false, "nearest_neighbours_Å": {"Rh–F": 1.95, "Ag–F": 2.16}, "neighbours": {"Ag": "7 F at 2.16 to 2.64 Å", "Rh": "6 F at 1.95 Å [RhF₆ octahedron, angles 86 to 94°]", "F1": "4 Ag (2 at 2.16 to 2.17 and 2 at 2.45 to 2.50 Å, the nearest two 116° apart)", "F2": "1 Rh at 1.95 Å and 3 Ag (1 at 2.41, 1 at 2.58 and 1 at 2.64 Å)"}, "shortest_distances_of_other_pairs_Å": {"Ag–Ag": 3.63, "Ag–Rh": 3.67}, "lowest_mixture_of_other_formulas": [{"formula": "Ag3RhF6", "space_group": "P2_1/c", "share_of_atoms": 0.526, "formation_energy_eV_per_atom": -1.463, "structure_is_by_analogy": true}, {"formula": "AgF2", "space_group": "Pbca", "share_of_atoms": 0.474, "formation_energy_eV_per_atom": -1.328, "structure_is_from": "the Materials Project"}], "energy_above_that_mixture_meV_per_atom": -14}, "notes_on_the_results": {"notes": ["Through its 7 F, Ag shares edges with 8 Ag and 1 Rh, and corners with 2 Ag and 1 Rh. Through its 6 F, Rh shares edges with 6 Ag, and corners with 6 Ag.", "The magnetic order is undecided, since the lowest states are too close to rank with confidence.", "The Rh ions lie on a symmetry axis and, by a rough count from the net moment, may have their d level partly filled, and no run started from a Jahn–Teller distortion that alternates from ion to ion. So r²SCAN could have missed a gap that needs such a distortion, or an order of the orbitals or charges."]}, "run_times": {"relaxation_and_ground_state": ["The learned potential PET-MAD, first guess at the structure, which DFT may not use (19 atoms): 10 s on 4 vCPUs (AMD EPYC).", "r²SCAN single point, 11 runs (spin-polarised): from 9 s (19 atoms, 54 k-points) to 1.8 min (19 atoms, 5×5×5 k-mesh, light settings) on 16 vCPUs, summing to 7.0 min.", "r²SCAN single point, 7 runs (light settings): from 15 s (19 atoms, 5×5×5 k-mesh) to 2.2 min (19 atoms, 5×5×5 k-mesh, spin-polarised) on 4 vCPUs, summing to 6.3 min.", "r²SCAN single point, 6 runs (spin-polarised): from 3 s (19 atoms, 5×5×5 k-mesh, light settings) to 4 s (38 atoms, 162 k-points) on one H100 GPU, summing to 22 s.", "r²SCAN relaxation (19 atoms, 160 k-points, spin-polarised, 6 steps): 4 s on one H100 GPU.", "r²SCAN single point with band energies, 2 runs (19 atoms, 324 k-points, spin-polarised): 17 s (bands at 33 k-points) and 54 s (bands at 156 k-points) on 16 vCPUs (AMD EPYC).", "Together these used 2.6 vCPU-hours and 26 s of an H100."]}}